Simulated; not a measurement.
{"formula": "BaSnF6", "space_group": "R-3m", "property": "band gap", "method": {"name": "HSE06, without phonons or spin–orbit coupling, but for the values that name the coupling", "program": "dft"}, "notes": ["The change that spin–orbit coupling makes to the gap is from HSE06 made self-consistent with it."], "caution": "The crystal's structure or ground state is in some doubt; see the notes after the results.", "structure": {"cell": {"a": 7.518, "c": 7.418}, "sites": [["Ba", "3a", 0, 0, 0], ["Sn", "3b", 0, 0, 0.5], ["F", "18h", 0.119, 0.881, 0.6644]], "relaxed_in": "r²SCAN", "starting_structure": "a calculated one from the Alexandria database"}, "values": {"band_gap_eV": 7.57, "gap_type": "direct", "valence_top_at": "Γ", "conduction_bottom_at": "Γ", "least_direct_gap_eV": 7.57, "band_gap_with_spin_orbit_eV": 7.57, "least_direct_gap_with_spin_orbit_eV": 7.57}, "ground_state": {"method": "r²SCAN", "program": "dft", "energy_above_hull_meV_per_atom": 6, "band_gap_eV": 6.11, "band_gap_with_spin_orbit_eV": 6.12, "magnetic_order": "none"}, "notes_on_the_results": {"notes": ["The remaining notes are on the crystal's structure and ground state.", "The crystal lies 6 meV per atom above another structure of this formula, one from the Materials Project in space group R-3."], "on_the_method": {"known_error": "In our tests on 19 halides to which it gave over 6 eV, HSE06 was 2 eV narrower than the measured gap on average."}}, "run_times": {"this_property": ["HSE06 single point with band energies (8 atoms, 54 k-points, bands at 2 k-points): 14 s on 16 vCPUs (AMD EPYC).", "HSE06 single point (8 atoms, 54 k-points): 10 s on 16 vCPUs (AMD EPYC).", "HSE06+SOC single point (8 atoms, 54 k-points): 31 s on 16 vCPUs (AMD EPYC).", "Together these used 15 vCPU-minutes."]}}